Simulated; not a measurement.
{"formula": "CoTa8Se8", "space_group": "Pnma", "property": "a calculation that gave no result", "of": {"calculation": "a search for hops in a learned potential", "settings": {"ion": "Se", "by": "interstitial"}}, "method": {"name": "a search for hops in a learned potential, for the crystal as relaxed in r²SCAN", "program": "UPET 0.3.1, and the DFT code"}, "caution": "The crystal's structure or ground state is in some doubt; see the notes after the results.", "structure": {"cell": {"a": 22.833, "b": 3.441, "c": 17.065}, "sites": [["Co", "4c", 0.0569, 0.25, 0.2063], ["Ta", "4c", 0.0143, 0.25, 0.8352], ["Ta", "4c", 0.0444, 0.25, 0.0386], ["Ta", "4c", 0.1676, 0.25, 0.2896], ["Ta", "4c", 0.2472, 0.25, 0.5445], ["Ta", "4c", 0.313, 0.25, 0.9341], ["Ta", "4c", 0.3774, 0.25, 0.6549], ["Ta", "4c", 0.4396, 0.25, 0.816], ["Ta", "4c", 0.4514, 0.25, 0.1977], ["Se", "4c", 0.0286, 0.25, 0.5889], ["Se", "4c", 0.1004, 0.25, 0.4218], ["Se", "4c", 0.1161, 0.25, 0.7652], ["Se", "4c", 0.1615, 0.25, 0.0461], ["Se", "4c", 0.2642, 0.25, 0.389], ["Se", "4c", 0.2708, 0.25, 0.7076], ["Se", "4c", 0.3314, 0.25, 0.0853], ["Se", "4c", 0.4278, 0.25, 0.4291]], "relaxed_in": "r²SCAN", "starting_structure": "a calculated one from the Materials Project"}, "ground_state": {"method": "r²SCAN", "program": "dft", "energy_above_hull_meV_per_atom": 0, "magnetic_order": "antiferromagnetic"}, "notes_on_the_results": {"notes": ["No barrier is given for interstitial Se in all three directions, since the search in the learned potential failed to reach the saddle of a hop that may decide the barrier. So DFT had no sound path to calculate. The search ran in the learned potential PET-OMat, in a supercell of 272 atoms that repeats every 13.8 Å, with the crystal's lattice held. The interstitial and its saddles were then relaxed again in a cell of 544 atoms (21.9 Å), whose energies are given. The interstitial can rest in several forms. Form A is a pair of Se atoms 2.36 Å apart that share one Se5 site. Form B, which is 0.13 eV higher, is a pair of Se atoms 2.30 Å apart that share one Se3 site. Form C, which is 0.20 eV higher, is at (0.34, 0.25, 0.22), with 1 Ta at 2.54 Å and 3 Se at 2.47 to 2.70 Å. Form D, which is 0.22 eV higher, is a pair of Se atoms 2.32 Å apart that share one Se7 site. Form E, which is 0.31 eV higher, is at (0.14, 0.25, 0.86), with 1 Ta at 2.80 Å and 1 Se at 2.30 Å. Form G, which is 0.47 eV higher, is a pair of Se atoms 2.33 Å apart that share one Se7 site. Form H, which is 0.48 eV higher, is at (0.06, 0.75, 0.10), with 2 Co at 2.38 Å and 4 Ta at 2.40 to 2.51 Å. Form F is 0.39 eV higher, I is 0.53 eV higher and J is 0.61 eV higher. Energies are counted from the interstitial's lowest form. The interstitial's lowest hops are one from form B to form C, in which 2 atoms move together, by 2.05 and 1.04 Å, with its saddle at 0.32 eV; one from form B to form E, in which 2 atoms move together, by 1.30 and 0.91 Å, at 0.36 eV; one from form D to form D, of 0.99 Å along b, at 0.39 eV; one from form A to form A, in which 3 atoms move together, by 1.78, 1.07 and 1.07 Å, at 0.40 eV (0.65 in the smaller cell); one from form A to form A, in which 3 atoms move together, by 2.19, 1.41 and 1.41 Å, at 0.46 eV. Of 160 candidate hops, 62 were followed to a saddle, and 34 of those proved to be several hops in a row. The search dropped 43 of the 160 beforehand, for lying over about 5 eV halfway or for sliding to another resting place. As the potential relaxes them, without DFT, the hops that it followed to a saddle cross the crystal in all three directions at 2.56 eV, which is at best an upper limit. That figure doesn't count as a value. Halfway along, and roughly relaxed by the potential in the smaller cell, 5 hops whose saddles weren't reached lie at 0.76 eV, 0.80 eV, 0.85 eV, 0.88 eV and 1.48 eV. The search broke down there, so that is no result. 2 of their bands had their highest images at 7.85 eV and 10.69 eV when given up, which is no result either. Every barrier, place, length and energy here, but the perfect crystal's, comes from structures that the learned potential relaxed and DFT didn't. Fixed settings of the search for hops, unless a run says otherwise: BFGS relaxes the defect's forms to 0.015 eV/Å or for 150 steps, whichever comes first. Each hop is first relaxed halfway along, in up to 5 of the roomiest ways past the atoms in between. Only hops that may bear on a barrier, and a few more, get a band, by one of those ways. Another way gets one only if its middle lies below that band's top, so a lower way can be missed. A band starts with 5 to 9 images between its ends, and has springs of 1 eV/Å² and the improved tangent. FIRE moves it to 0.3 eV/Å or for 25 steps, and then, with its top image climbing and looser limits for the others, to 0.04 eV/Å or for 80 steps. A band that passes a resting place is split there. A top image that hasn't settled is then moved on its own, by BFGS. A hop is given up if its ends relax to other places, if over 0.12 eV/Å is left on its top image, or if an atom jumps over 2.2 Å between images. In a larger cell BFGS relaxes each form and saddle to 0.01 eV/Å or for 110 steps, with a saddle kept from moving along its unstable mode, or along its band if none is found. It counts as lost there if its fastest atom's distance to one of its 4 nearest neighbours changes by over 0.3 Å. Any band still running 120 minutes into the search is stopped, and so is any relaxation at 180 minutes. Fixed settings of the denser bands in PET-OMat: up to 12 hops that still have no saddle, and may decide the easiest path or the barrier that was asked for, get such bands from two starts, and keep the lower. Those have 7 to 35 images between their ends, whatever number the run has set, and springs of 5 eV/Å². FIRE moves them whole for up to 250 steps, and only then do their top images climb, by BFGS. They are given up 220 minutes into the search, and in this potential the search's other two limits on time are 180 minutes longer than usual. In the supercell the potential has 0.28 eV for the saddle that limits its own easiest path, and on the same structures, with no atom moved, a second potential, MACE-MPA-0, has −0.18 eV.", "The remaining notes are on the crystal's structure and ground state.", "DFT often gives a metal weak moments that the real one lacks, so this one's may not be real."]}, "run_times": {"this_calculation": ["The learned potential PET-OMat, relaxations and nudged elastic bands for an interstitial's hops, then single points of the smaller cell in MACE-MPA-0 (273 atoms, at least 62 paths, minima and saddles relaxed again with 545 atoms): 5.3 h on 16 vCPUs (Intel Xeon)."]}}